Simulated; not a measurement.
{"formula": "Cs2Hg3I8", "space_group": "Cm", "property": "the band gap as a Kohn–Sham gap plus an explicit derivative discontinuity", "method": {"name": "the GLLB-SC potential, starting from the crystal as relaxed in r²SCAN+rVV10", "program": "GPAW 26.7.0", "run_in": "GLLB-SC", "in_general": "Kuisma and colleagues' potential (2010) models exact exchange, and jumps when an electron is added. It runs self-consistently on the ground state's structure, in any antiferromagnetic order, without spin–orbit coupling. Against measured gaps (Tran and Blaha's list, 2017), at measured cells, ours err by 0.35 eV without bias for 29 common s–p semiconductors. They average 0.8 eV too high for 19 wide-gap insulators, and 0.9 too low for four copper(I) compounds. GPAW gives the levels and the discontinuity, and our own scripts find the band edges. Any check in JDFTx uses pseudopotentials from an atomic solver of our own, since it can't read GPAW's files."}, "structure": {"cell": {"a": 7.37, "b": 21.858, "c": 7.665, "beta": 110.16}, "sites": [["Cs", "4b", 0, 0.1309, 0], ["Hg", "2a", 0.2257, 0, 0.5516], ["Hg", "4b", 0.3784, 0.1942, 0.6405], ["I", "2a", 0.3204, 0, 0.9272], ["I", "2a", 0.8759, 0, 0.2753], ["I", "4b", 0.0101, 0.3067, 1.0202], ["I", "4b", 0.4606, 0.3086, 0.4961], ["I", "4b", 0.4777, 0.0943, 0.4646]], "relaxed_in": "r²SCAN+rVV10", "starting_structure": "a calculated one from the Materials Project"}, "values": {"band_gap_in_GLLB-SC_in_eV": 2.88, "excess_of_the_least_direct_gap_over_the_band_gap_in_GLLB-SC_in_eV": 0}, "notes_on_the_results": {"notes": ["Band gap in GLLB-SC, by GPAW, on the structure that r²SCAN+rVV10 gave: 2.88 eV, direct, at Γ.", "The Kohn–Sham levels lie 1.98 eV apart, and the derivative discontinuity raises the empty ones by 0.89 eV.", "Band gap in r²SCAN+rVV10 itself, by our DFT code in the ground state: 2.03 eV, direct, at Γ."]}, "run_times": {"this_calculation": ["GPAW, GLLB-SC ground state and band-edge search (13 atoms, 20 k-points): 9.9 min on 16 vCPUs (Intel Xeon)."]}}